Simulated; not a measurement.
{"formula": "TiS2", "space_group": "R-3m", "property": "point defect", "of": {"defect": "interstitial Ti"}, "method": {"name": "HSE06 supercell at one k-point, with the atoms held where r²SCAN+rVV10 left them after a search in PBEsol, and corrected for its size", "program": "VASP 6.6.1, with our DFT code for the band gap and the permittivities, our DFT code for the step to the valence-band top, and pydefect 0.10.1 for the correction", "known_error": "This sort of defect wasn't checked systematically, but donors' levels deeper than 0.1 eV were 0.3 eV from measured ones on average, and anion vacancies' 0.5 eV. Any check of this hybrid's levels against measurement, here or in the notes, used r²SCAN's step from the supercell's highest filled level to the valence-band top. None was repeated with the hybrid's own step, which is used here. That step is calculated in our DFT code, and is taken to be the same in VASP."}, "notes": ["Charges from +4 to +2 were calculated, in a supercell of 48 atoms whose images lie 10.1 Å apart. There, at one mean-value k-point, away from Γ, VASP relaxed four defect structures with PBEsol, and then, with r²SCAN+rVV10, the best at each charge that the defect held. A relaxation stops, often at its first step in the second functional, once it is predicted to gain under 4 meV more in the first or 8 meV in the second, and that gain is counted. One that runs out of steps may have up to 50 meV left. The size correction (after Kumagai and Oba) uses a static permittivity of 6 to 130 by axis.", "Where Ti has a partly filled d or f shell, its levels are less sure, since its structures and spins are r²SCAN's, and a hybrid too can misplace such a shell.", "Each charge's spin was chosen in PBEsol, at a k-point that splits degenerate levels, so a higher one may be the true one. Only the nearest neighbours are listed, so longer bonds may be left out."], "caution": "Some of these results are doubtful; see the notes after them.", "values": {"host_band_gap_eV": 0.66, "stable_charges": null, "transition_levels": [{"charges": "+4/+3", "above_valence_band_eV": 0.32, "below_conduction_band_eV": 0.33}, {"charges": "+3/+2", "above_valence_band_eV": null, "below_conduction_band_eV": null}, {"charges": "+2/+1", "above_valence_band_eV": null, "below_conduction_band_eV": null}, {"charges": "+1/0", "above_valence_band_eV": null, "below_conduction_band_eV": null}]}, "structure": {"cell": {"a": 3.41, "c": 18.91}, "sites": [["Ti", "3a", 0, 0, 0], ["S", "6c", 0, 0, 0.4076]], "relaxed_in": "r²SCAN+rVV10", "starting_structure": "a calculated one from the Materials Project"}, "ground_state": {"method": "r²SCAN+rVV10", "program": "our DFT code", "energy_above_hull_meV_per_atom": 27, "magnetic_order": "none"}, "notes_on_the_results": {"notes": ["VASP then ran HSE06 on two of the defect's structures and on the perfect cell, with the atoms held. Those are the states that were stable in r²SCAN or might become so, and the hybrid hasn't tested any other charge. The valence-band top is the perfect cell's highest level, moved by HSE06's own step from its k-point to the true top, and the gap of 0.7 eV is HSE06's by our DFT code. The step from the perfect cell's highest filled level to the valence-band top is 0.60 eV, by two HSE06 runs in our DFT code on r²SCAN+rVV10's structures: the perfect supercell at its one k-point, and the crystal's own cell on a k-mesh. Having only one k-point shifts that level, usually downwards through the exact exchange, and counting the step from it cancels that error.", "As the Fermi level rises through the gap, the defect's charge seems to go from +4 to +3, then +2, then +1, then 0. (+4/+3) lies 0.32 eV above the valence-band top and 0.33 eV below the conduction-band bottom. (+3/+2) isn't settled: at a charge of +2, a further electron may well be held like the one before it, but this method can't show by how much. (+2/+1) isn't settled: at a charge of +2, a further electron may well be held like the one before it, but this method can't show by how much. (+1/0) isn't settled: at a charge of +1, a further electron may well be held like the one before it, but this method can't show by how much. It isn't known whether the defect can turn negative.", "Counting from the valence-band top, the study from r²SCAN+rVV10's energies, in the same gap, has (+4/+3) shallow, about 0.062 eV from the conduction-band bottom by a hydrogen-like model; (+3/+2) shallow, about 0.035 eV from the conduction-band bottom by a hydrogen-like model; (+2/+1) shallow, about 0.016 eV from the conduction-band bottom by a hydrogen-like model; (+1/0) shallow, under 0.01 eV from the conduction-band bottom by a hydrogen-like model.", "At a charge of +4, it has 6 S at 2.46 to 2.56 Å. At a charge of +3, with one unpaired electron and 83% of the atoms' spin on one Ti, it has 6 S at 2.43 to 2.57 Å.", "At a charge of +3, HSE06 leaves a force of 0.7 eV/Å, net of any in the perfect cell, on an atom, so that state might gain up to some tenths of an eV by relaxing.", "The remaining notes are on the crystal's structure and ground state.", "The crystal's relaxation moved far from the starting structure.", "The crystal lies 27 meV per atom above another structure of this formula, one from the Materials Project in space group P-3m1.", "In r²SCAN+rVV10, a gap as narrow as this crystal's is often half the real one, or less."]}, "run_times": {"this_property": ["Our DFT code, r²SCAN single point, 2 runs (3 atoms): 5 s (196 k-points) and 6 s (722 k-points) on 4 vCPUs (AMD EPYC).", "Our DFT code, r²SCAN single point with band energies, 3 runs (3 atoms, 432 k-points): from 5 s (bands at 8 k-points) to 7 s (bands at 214 k-points) on 4 vCPUs (AMD EPYC), summing to 17 s.", "Our DFT code, HSE06 single point with band energies (3 atoms, 256 k-points, bands at 1 k-point): 15 s on 16 vCPUs (AMD EPYC).", "Our DFT code, HSE06 single point (3 atoms, 256 k-points): 9 s on 16 vCPUs (AMD EPYC).", "Our DFT code, r²SCAN DFPT Γ-point phonons, permittivity and Born charges with their ground state (3 atoms, 722 k-points, 3,136-point k-mesh for the density and further k-points of its own for the field's response): 26 s on 16 vCPUs (AMD EPYC).", "pydefect, finite-size charge corrections, 7 runs: 2 to 3 s each on 4 vCPUs (AMD EPYC), summing to 20 s.", "Our DFT code, HSE06 single point of the perfect supercell for the step to the valence-band top (48 atoms, 1 k-point): 24 s on 16 vCPUs (Intel Xeon).", "Our DFT code, HSE06 single point with band edges for the step to the valence-band top (3 atoms, 324 k-points): 13 s on 16 vCPUs (Intel Xeon).", "Its runs, timed or not, include those on the perfect crystal, and the semilocal search for the defect's structures."]}}